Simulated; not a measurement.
{"formula": "Au2InTe", "space_group": "P4/mmm", "property": "plasma frequency and Fermi velocity", "method": {"name": "r²SCAN", "program": "The DFT code and BoltzTraP2 26.3.1", "known_error": "In our tests on 28 metals, its plasma frequencies missed the measured ones by 13% in the median and were mostly too high, most of all in the magnets Fe and FeSn, at 1.7 and 2.6 times the measured."}, "notes": ["BoltzTraP2 interpolated the bands from 579 irreducible k-points. The sums over the Fermi surface are at 300 K, without spin–orbit coupling. The plasma frequency is Drude's, unscreened. All electrons are taken to have one mean free path λ, which isn't calculated. Correlations that make electrons heavier are left out."], "values": {"plasma_frequency_eV": 7.92, "rms_fermi_velocity_1e5_m_per_s": 12.5, "resistivity_times_mean_free_path_1e-16_ohm_m2": 10.3, "lowest_plasma_frequency_eV": 7.48, "highest_plasma_frequency_eV": 8.12, "resistivity_times_mean_free_path_along_best_axis_1e-16_ohm_m2": 9.64, "resistivity_times_mean_free_path_along_worst_axis_1e-16_ohm_m2": 11.8}, "structure": {"cell": {"a": 4.027, "c": 5.817}, "sites": [["Au", "1a", 0, 0, 0], ["Au", "1d", 0.5, 0.5, 0.5], ["In", "1b", 0, 0, 0.5], ["Te", "1c", 0.5, 0.5, 0]], "relaxed_in": "r²SCAN", "starting_structure": "a calculated one from the Alexandria database"}, "ground_state": {"method": "r²SCAN", "program": "dft", "energy_above_hull_meV_per_atom": 129, "magnetic_order": "none"}, "notes_on_the_results": {"notes": ["The plasma frequency is 8.12 eV in the ab plane and 7.48 along c, with a root mean square of 7.92. On their own k-mesh, these sums have 0.36 states per eV and atom at the Fermi level.", "The resistivity times λ is 9.64 × 10⁻¹⁶ Ω m² in the ab plane and 11.8 along c, with a harmonic mean of 10.3.", "The remaining notes are on the crystal's structure and ground state.", "The crystal's relaxation began in space group P2/m with 4 atoms in the primitive cell, and ended within 0.03 Å of the higher symmetry of space group P4/mmm."]}, "run_times": {"this_property": ["r²SCAN single point with band energies, 2 runs (4 atoms, 490 k-points): 15 s (bands at 226 k-points) and 18 s (bands at 320 k-points) on 4 vCPUs (Intel Xeon).", "r²SCAN single point with band energies (4 atoms, 490 k-points, bands at 579 k-points): 8 s on 16 vCPUs (Intel Xeon).", "BoltzTraP2, band interpolation and Boltzmann transport, 2 runs (4 atoms, 5 bands): 8 s (226 irreducible k-points) and 8 s (579 irreducible k-points) on 4 vCPUs (AMD EPYC).", "Together these used 5.4 vCPU-minutes."]}}